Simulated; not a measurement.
{"formula": "BaTiO3", "space_group": "Amm2", "property": "refractive index and optical absorption", "method": {"name": "r²SCAN by independent particles, moved to HSE06's gap, without excitons, local fields, phonons or spin–orbit coupling", "program": "dft", "known_error": "In our tests on 54 crystals with direct gaps over 1.2 eV, it missed the refractive index measured below the gap by 3% on average, while Abbe numbers were about a quarter too high, and absorption near the edge was often only half the measured."}, "notes": ["The onsets share the error of HSE06's gap. In our tests on 25 oxides of early transition metals to which it gave 2 to 4 eV, HSE06 missed the measured gap, mostly an edge of absorption, by 0.4 eV on average, and was usually too wide.", "The remaining notes are on the crystal's structure and ground state.", "The gap in r²SCAN is typically 20 to 30% too narrow, by our tests."], "structure": {"cell": {"a": 3.963, "b": 5.716, "c": 5.749}, "sites": [["Ba", "2a", 0, 0, 0], ["Ti", "2b", 0.5, 0, 0.4844], ["O", "2a", 0, 0, 0.5181], ["O", "4e", 0.5, 0.243, 0.2713]], "relaxed_in": "r²SCAN", "starting_structure": "a measured one from the Crystallography Open Database"}, "values": {"refractive_index_at_long_wavelengths": 2.21, "electronic_permittivity": 4.88, "refractive_index_at_589_nm": 2.28, "refractive_index_at_589_nm_by_polarisation": {"along a": 2.31, "along b": 2.31, "along c": 2.23}, "birefringence_at_long_wavelengths": 0.066, "birefringence_at_589_nm": 0.08, "abbe_number": 22, "onset_of_direct_absorption_at_1_per_μm_eV": 4.23, "onset_above_band_gap_eV": 0.48, "onset_of_direct_absorption_at_10_per_μm_eV": 4.47, "direct_absorption_at_589_nm_per_μm": 0, "efficiency_of_an_ideal_solar_cell_0.5_μm_thick_by_direct_absorption_percent": 0.0}, "measured": ["Measured on BaTiO3 (tetragonal perovskite, P4mm): electronic permittivity 5.3 (single crystal, ellipsometry).", "Measured on BaTiO3 (P4mm): electronic permittivity 5.8 (square of refractive index).", "Measured on BaTiO3 (P4mm): electronic permittivity 5.8 (from n squared).", "Measured: refractive index 2.395 (orthorhombic, at 589 nm, least principal value).", "Measured: size of the birefringence 0.115 (orthorhombic, single crystal, 273 K, n_a - n_b, orthorhombic axes, a polar)."], "ground_state": {"method": "r²SCAN", "program": "dft", "energy_above_hull_meV_per_atom": 0, "magnetic_order": "none"}, "notes_on_the_results": {"notes": ["Every transition is moved up by 1.09 eV, which makes the least direct gap 4.19 eV, as in HSE06. The band gap in HSE06 is 3.75 eV, and without phonons nothing is absorbed between the two.", "The transition across r²SCAN's least direct gap, at Γ, is weak: its Kane energy 2|p|²/m is 0.68 eV, as a mean over polarisations (2.0 along a, 0.00 along b and 0.00 along c). The first transition at that point whose mean Kane energy is 1 eV or more lies 0.96 eV higher.", "Some polarisation reaches 1 per μm at 4.20 eV, and at 4.35 eV all of them do, a spread of 0.15 eV. By axis, it is first reached at 4.20 eV along a, 4.23 eV along b and 4.35 eV along c.", "Up to 11 eV, the mean ε₂, smoothed, has peaks of 9.6 at 5.8 eV and 4.6 at 8.6 eV."]}, "run_times": {"this_property": ["HSE06 single point with band energies (5 atoms, 128 k-points, bands at 1 k-point): 13 s on 16 vCPUs (AMD EPYC).", "r²SCAN single point with independent-particle optics, 2 runs (5 atoms, 250 k-points): 5 s (1 k-point for the optics, 19 empty bands) and 1.9 min (26 empty bands) on 4 vCPUs.", "Together these used 11 vCPU-minutes."]}}